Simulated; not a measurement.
{"material": "amorphous Ti₈₈Hf₁₂ oxide", "nominal_atomic_percent": {"Hf": 4.0, "O": 66.67, "Ti": 29.33}, "how_its_cells_were_made": "The learned potential PET-MAD-S 1.6 cooled 6 melts of about 99 atoms (starting temperature 2500 to 3500 K) at 55 to 77 K/ps, with its pressure corrected to DFT's, to 45% of their starting temperature, and then to 300 K in a few ps. VASP, in r²SCAN+rVV10 without spin, then relaxed each glass's atoms and volume at 0 K. Springs kept the hot anions from pairing. So fast a quench leaves more disorder than a real glass has, and the composition may really crystallise or unmix.", "cells": 6, "density": {"method": "The volume that VASP's r²SCAN+rVV10 gave after the learned potential's quench.", "known_error": "It was 4% from the measured density (root mean square) in 45 oxide glasses and dense films.", "g_per_cm3": 4.61}, "thermal_conductivity": {"method": "Calculated by the harmonic theory of Allen and Feldman, in r²SCAN+rVV10 without spin, by our plane-wave PAW DFT code. That relaxed each cell's atoms again at its volume, to 0.003 eV/Å, and found its force constants by perturbation theory, at 500 eV and Γ. They were interpolated to 4×4×4 wavevectors, with the long-ranged forces of the Born charges. A mode's diffusivity sums its couplings to the others by the heat flux, and we gave that sum's delta function a Gaussian's standard deviation of 1.2 to 1.3 meV, which is four spacings of the lower half of the modes. The modes have Bose–Einstein statistics, and the structure is frozen at every temperature. Anharmonicity, the long free paths of sound waves, any electrons' heat and a film's interfaces are left out.", "known_error": "It usually reads low, and it failed its check on films. For about 55 bulk oxide glasses at room temperature, it gave a median 0.8 of the measured value, and 0.65 to 1.1 for eight in ten. About a quarter of those were measured as diffusivities, which we multiplied by our own heat capacities. For 19 oxide and nitride films the median was 0.8 too, but that range was 0.5 to 1.6, and it predicted the changes between one laboratory's films no better than assuming none. In–Zn and In–Ga–Zn oxides read 0.45 to 0.75, and no oxide of Hf or Zr could be checked. Other temperatures are nearly unchecked, and the cold values can be much lower still, as Si₃N₄'s was at 100 K.", "numerical_tests": "In tests on three to fourteen oxide cells each, other k-points, a higher cutoff or HSE06 moved the value at 300 K by under 2%. Twice the atoms moved Al₂O₃'s by 2%, and SiO₂'s by −1 ± 8%. VASP's force constants, with our own sum, agreed within 3% in two cells.", "cautions": ["Some of these results are doubtful; see the notes after them."], "at_300_k_w_per_m_k": 1.12, "its_standard_error_over_the_cells": 0.02, "by_cell_at_300_k_w_per_m_k": {"1": 1.13, "2": 1.16, "3": 1.13, "4": 1.11, "5": 1.04, "6": 1.12}, "thermal_diffusivity_at_300_k_mm2_per_s": 0.425, "by_temperature_w_per_m_k": {"100 K": 0.477, "150 K": 0.716, "200 K": 0.894, "250 K": 1.02, "300 K": 1.12, "400 K": 1.23, "500 K": 1.3, "600 K": 1.34}, "notes_on_the_results": {"cautions": ["In cell 2, some interpolated modes away from Γ are imaginary, and are left out."]}}, "minimum_thermal_conductivity": {"method": "Cahill and Pohl's formula, for comparison, with the speeds of sound from Voigt's averages of VASP's r²SCAN+rVV10 elastic constants. For those a learned potential proposed how the ions follow a strain.", "known_error": "For about 75 oxides and nitrides, the value at 300 K was a median 1.0 times the measured one, and 0.7 to 1.6 for eight in ten. Such cells' Young's moduli average about a fifth under the measured ones, so the speeds are probably a tenth low.", "longitudinal_and_transverse_speeds_km_per_s": [6.18, 3.27], "at_300_k_w_per_m_k": 1.2, "at_high_temperature_w_per_m_k": 1.4}, "thermodynamics": {"method": "Our harmonic sums over the same r²SCAN+rVV10 modes of our DFT code, at constant volume.", "known_error": "They weren't checked against measurements. They leave out anharmonicity, expansion, the glass transition and the configurational entropy.", "heat_capacity_j_per_g_k": {"100 K": 0.204, "150 K": 0.333, "200 K": 0.435, "250 K": 0.513, "300 K": 0.57, "400 K": 0.644, "500 K": 0.687, "600 K": 0.713}, "vibrational_entropy_at_300_k_j_per_k_and_mole_of_atoms": 17.3, "zero_point_energy_mev_per_atom": 74.1}, "vibrations": {"method": "Our sums over the same harmonic r²SCAN+rVV10 modes and Allen–Feldman diffusivities of our DFT code, with the cells pooled. A participation ratio is 1 where all atoms share a mode's energy equally.", "known_error": "They weren't checked against measurements. In four cells of various glasses, VASP's wavenumbers agreed within about 5 cm⁻¹ (root mean square). So small a cell describes the lowest band poorly, and overstates a localised mode's participation ratio.", "columns": ["per cent of the modes", "their mean diffusivity in mm²/s", "per cent of the conductivity at 300 K", "their mean participation ratio at Γ", "per cent of the infrared intensity at Γ, by the Born charges of every cell"], "by_wavenumber_per_cm": {"0 to 50": [0.9, 1.297, 3.7, 0.23, 0.1], "50 to 100": [4.5, 0.63, 8.9, 0.24, 0.5], "100 to 150": [7.1, 0.499, 11.1, 0.33, 1.6], "150 to 200": [8.3, 0.468, 11.8, 0.44, 3.0], "200 to 250": [8.8, 0.443, 11.4, 0.46, 5.5], "250 to 300": [8.7, 0.44, 10.7, 0.47, 9.5], "300 to 350": [8.4, 0.416, 9.2, 0.47, 11.0], "350 to 400": [7.8, 0.391, 7.6, 0.46, 11.0], "400 to 450": [7.7, 0.352, 6.3, 0.43, 10.4], "450 to 500": [7.4, 0.34, 5.3, 0.43, 10.8], "500 to 550": [6.7, 0.315, 4.2, 0.4, 9.6], "550 to 600": [5.5, 0.295, 2.9, 0.36, 8.9], "600 to 650": [4.8, 0.274, 2.1, 0.34, 6.4], "650 to 700": [2.6, 0.265, 1.0, 0.28, 3.0], "700 to 750": [2.5, 0.341, 1.1, 0.33, 2.3], "750 to 800": [2.8, 0.351, 1.1, 0.3, 2.2], "800 to 850": [2.6, 0.331, 0.9, 0.24, 1.5], "850 to 900": [1.8, 0.306, 0.5, 0.19, 1.5], "900 to 950": [1.1, 0.275, 0.2, 0.1, 1.0], "950 to 1000": [0.3, 0.218, 0.0, 0.06, 0.4]}}, "dielectric_response": {"method": "Perturbation theory in r²SCAN+rVV10 by our DFT code, on a shifted 2×2×2 mesh, with the ions' part from the harmonic modes at Γ. One soft mode can dominate that part in a cell, so these are medians over every cell.", "known_error": "These weren't themselves checked against measurements. In 356 oxide cells both constants were a median 2% above those of a method in VASP, whose static constant erred by about 25% against measured oxides. That one was 1.6 to 1.8 times too high for five of nine films with much La or Zr, and only 0.4 to 0.6 of the four highest measured constants, those of Nb₂O₅, SrTa₂O₆, LaLuO₃ and a bismuth borate.", "electronic_dielectric_constant": 5.47, "static_dielectric_constant": 28.2, "mean_born_charges_e": {"Hf": 5.58, "O": -2.68, "Ti": 5.32}}, "run_times": ["r²SCAN+rVV10 relaxation, perturbation theory with a field and Allen–Feldman sums in our DFT code, 6 runs (99 atoms): 462 to 527 s each on 16 vCPUs (AMD EPYC)."]}